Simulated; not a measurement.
{"formula": "ZrO2", "space_group": "P2_1/c", "property": "shifts of the vibrations at Γ with pressure", "method": {"name": "harmonic modes at Γ, from force constants by perturbation theory in r²SCAN, in cells with 2% less and more volume, with the shape and atoms relaxed", "program": "The DFT code, with our own scripts for the modes and their slopes", "known_error": "In our tests on 14 insulators without moments, half of 62 measured slopes, all under 10 cm⁻¹ per GPa, were met within 0.4, and nine in ten within 1.1."}, "notes": ["A Grüneisen parameter is −d ln ν/d ln V, and a slope is that times the frequency over the bulk modulus, both at zero pressure and 0 K.", "In our tests, two codes' Grüneisen parameters differed by up to 0.15 for lines above 170 cm⁻¹, and mostly by up to 0.4 for those from 90 to 150, and none under 90 was compared. For a line near 90 cm⁻¹ that pressure softens fast, they were −5.9 and −4.4.", "Polar modes are taken at their transverse frequencies.", "The cell's angles change too, so the axes' changes needn't add up to the volume's.", "The remaining notes are on the crystal's structure and ground state.", "The gap in r²SCAN is typically 20 to 30% too narrow, by our tests."], "values": {"highest_mode_slope_cm-1_per_GPa": null, "highest_mode_gruneisen_parameter": null, "least_gruneisen_parameter_of_modes_from_50_cm-1": null, "modes": [{"frequency_cm-1": 102, "symmetry": "Ag", "allowed_in": "Raman", "gruneisen_parameter": null, "slope_cm-1_per_GPa": null, "kinetic_energy_and_motion": "O 96%"}, {"frequency_cm-1": 174, "symmetry": "Ag", "allowed_in": "Raman", "gruneisen_parameter": 2.22, "slope_cm-1_per_GPa": 2.2, "kinetic_energy_and_motion": "Zr 98%"}, {"frequency_cm-1": 186, "symmetry": "Ag", "allowed_in": "Raman", "gruneisen_parameter": 2.14, "slope_cm-1_per_GPa": 2.2, "kinetic_energy_and_motion": "Zr 91%"}, {"frequency_cm-1": 302, "symmetry": "Ag", "allowed_in": "Raman", "gruneisen_parameter": 3.14, "slope_cm-1_per_GPa": 5.4, "kinetic_energy_and_motion": "O 83%, Zr 17%; stretches Zr–O"}, {"frequency_cm-1": 340, "symmetry": "Ag", "allowed_in": "Raman", "gruneisen_parameter": 2.32, "slope_cm-1_per_GPa": 4.5, "kinetic_energy_and_motion": "O 65%, Zr 35%"}, {"frequency_cm-1": 377, "symmetry": "Ag", "allowed_in": "Raman", "gruneisen_parameter": 0.43, "slope_cm-1_per_GPa": 0.9, "kinetic_energy_and_motion": "Zr 52%, O 48%"}, {"frequency_cm-1": 467, "symmetry": "Ag", "allowed_in": "Raman", "gruneisen_parameter": null, "slope_cm-1_per_GPa": null, "kinetic_energy_and_motion": "O 99%"}, {"frequency_cm-1": 545, "symmetry": "Ag", "allowed_in": "Raman", "gruneisen_parameter": 1.05, "slope_cm-1_per_GPa": 3.2, "kinetic_energy_and_motion": "O 100%; stretches Zr–O"}, {"frequency_cm-1": 626, "symmetry": "Ag", "allowed_in": "Raman", "gruneisen_parameter": 0.98, "slope_cm-1_per_GPa": 3.5, "kinetic_energy_and_motion": "O 98%; stretches Zr–O"}, {"frequency_cm-1": 748, "symmetry": "Bg", "allowed_in": "Raman", "gruneisen_parameter": null, "slope_cm-1_per_GPa": null, "kinetic_energy_and_motion": "O 99%; stretches Zr–O"}], "other_modes_as_cm-1_and_gruneisen_parameter": [[171, 2.16], [175, 2.04], [221, 0.93], [242, 0.71], [295, 3.32], [310, 0.71], [328, 0.65], [338, 2.92], [344, 1.74], [379, 1.38], [393, 0.95], [406, 1.58], [480, 1.69], [533, 1.18], [565, 1.4], [602, 1.39], [637, 1.12], [713, 1.08]], "bulk_modulus_GPa": 176, "percent_change_of_axes_for_1_percent_of_volume": {"a": 0.42, "b": 0.04, "c": 0.58}}, "measured": ["Measured: bulk modulus 210 GPa (ZrO2 type, 7-coordinated).", "Measured: bulk modulus 187 GPa (single crystal, average of single-crystal elastic constants from Brillouin scattering)."], "structure": {"cell": {"a": 5.154, "b": 5.226, "c": 5.332, "beta": 99.41}, "sites": [["Zr", "4e", 0.2239, 0.0422, 0.2903], ["O", "4e", 0.0503, 0.7428, 0.5224], ["O", "4e", 0.4313, 0.1673, 0.6551]], "relaxed_in": "r²SCAN", "starting_structure": "a measured one from the Crystallography Open Database"}, "ground_state": {"method": "r²SCAN", "program": "dft", "energy_above_hull_meV_per_atom": 0, "magnetic_order": "none"}, "notes_on_the_results": {"notes": ["The lines at 102, 217, 252, 321, 467, 476, 491 and 748 cm⁻¹ move too unevenly on the two sides to have a single slope. Squeezing and stretching give Grüneisen parameters of 13.55 and −3.13 at 102 cm⁻¹; 3.18 and 1.77 at 217 cm⁻¹; 2.15 and 0.81 at 252 cm⁻¹; 2.28 and 1.00 at 321 cm⁻¹; −0.08 and 0.56 at 467 cm⁻¹; −0.58 and 0.31 at 476 cm⁻¹; 0.05 and 0.62 at 491 cm⁻¹; 0.44 and 0.94 at 748 cm⁻¹. Any other figure for such a line is the mean of the two sides', and counts as no value.", "A separate calculation of its harmonic spectrum, by frozen waves, found no imaginary mode at its own wavevectors."]}, "run_times": {"this_property": ["r²SCAN relaxation in a fixed cell, 9 runs (12 atoms, 280 k-points): from 17 s (5 steps) to 50 s (7 steps) on 16 vCPUs, summing to 4.2 min.", "r²SCAN DFPT Γ-point phonons with their ground state, 3 runs (12 atoms, 72 k-points): 69 s to 2.0 min each on 16 vCPUs (AMD EPYC), summing to 4.3 min.", "Together these used 2.3 vCPU-hours."]}}